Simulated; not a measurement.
{"formula": "C4H7NO6P2S2", "space_group": "P-1", "property": "electric field gradients and quadrupole couplings", "method": {"name": "r²SCAN+rVV10", "program": "dft", "known_error": "In our tests on 74 crystals, 83 quadrupole couplings of various elements lay typically 10% from the measured ones, and within 25% four times in five, though small ones can be far off."}, "notes": ["The gradients are for atoms at rest. Vzz is the tensor's principal value of largest size. A coupling is the size of eQVzz/h, for the isotope's tabulated quadrupole moment Q (Stone, IAEA, INDC(NDS)-0833, 2021). A site's number counts its element's sites in the structure's order.", "Our tests had no ²H, and no ¹⁴N in a molecule. Where water or a CH₃, NH₃ or NH₄ group turns, a measured coupling is an average, and can be far smaller.", "The remaining notes are on the crystal's structure and ground state.", "The gap in r²SCAN+rVV10 is typically 20 to 30% too narrow, by our tests."], "caution": "Some of these results are doubtful; see the notes after them.", "structure": {"cell": {"a": 7.29, "b": 7.718, "c": 8.952, "alpha": 68.11, "beta": 85.3, "gamma": 82.59}, "sites": [["C", "2i", 0.1895, 0.0154, 0.3771], ["C", "2i", 0.2431, 0.8588, 0.5038], ["C", "2i", 0.2614, 0.252, 0.8128], ["C", "2i", 0.2633, 0.1497, 0.5481], ["H", "2i", 0.0167, 0.6691, 0.9051], ["H", "2i", 0.1382, 0.0241, 0.2646], ["H", "2i", 0.1408, 0.3063, 0.3252], ["H", "2i", 0.2404, 0.7147, 0.5165], ["H", "2i", 0.2752, 0.0982, 0.8639], ["H", "2i", 0.2654, 0.7834, 0.1605], ["H", "2i", 0.4279, 0.3721, 0.1237], ["P", "2i", 0.0223, 0.3396, 0.8475], ["P", "2i", 0.4463, 0.3215, 0.896], ["O", "2i", 0.0136, 0.5509, 0.7964], ["O", "2i", 0.0208, 0.7546, 0.9666], ["O", "2i", 0.0973, 0.7326, 0.2408], ["O", "2i", 0.3702, 0.297, 0.0694], ["O", "2i", 0.3892, 0.8299, 0.0945], ["O", "2i", 0.4881, 0.518, 0.7956], ["N", "2i", 0.2006, 0.1766, 0.405], ["S", "2i", 0.3109, 0.3357, 0.5955], ["S", "2i", 0.3123, 0.9154, 0.6573]], "relaxed_in": "r²SCAN+rVV10", "starting_structure": "a measured one from the Crystallography Open Database"}, "values": {"sites": {"C1": {"Vzz_1e21_V_per_m2": -2.99, "asymmetry": 0.1}, "C2": {"Vzz_1e21_V_per_m2": -2.69, "asymmetry": 0.28}, "C3": {"Vzz_1e21_V_per_m2": 3.09, "asymmetry": 0.17}, "C4": {"Vzz_1e21_V_per_m2": 0.65, "asymmetry": 0.86}, "H1": {"Vzz_1e21_V_per_m2": 2.46, "asymmetry": 0.14, "isotope": "2H", "quadrupole_coupling_size_MHz": 0.17, "highest_NQR_line_MHz": 0.134}, "H2": {"Vzz_1e21_V_per_m2": 2.79, "asymmetry": 0.07, "isotope": "2H", "quadrupole_coupling_size_MHz": 0.193, "highest_NQR_line_MHz": 0.148}, "H3": {"Vzz_1e21_V_per_m2": 2.14, "asymmetry": 0.2, "isotope": "2H", "quadrupole_coupling_size_MHz": 0.148, "highest_NQR_line_MHz": 0.118}, "H4": {"Vzz_1e21_V_per_m2": 2.94, "asymmetry": 0.06, "isotope": "2H", "quadrupole_coupling_size_MHz": 0.203, "highest_NQR_line_MHz": 0.155}, "H5": {"Vzz_1e21_V_per_m2": 2.6, "asymmetry": 0.06, "isotope": "2H", "quadrupole_coupling_size_MHz": 0.18, "highest_NQR_line_MHz": 0.137}, "H6": {"Vzz_1e21_V_per_m2": 1.38, "asymmetry": 0.11, "isotope": "2H", "quadrupole_coupling_size_MHz": 0.095, "highest_NQR_line_MHz": 0.074}, "H7": {"Vzz_1e21_V_per_m2": 2.04, "asymmetry": 0.15, "isotope": "2H", "quadrupole_coupling_size_MHz": 0.141, "highest_NQR_line_MHz": 0.111}, "P1": {"Vzz_1e21_V_per_m2": -3.14, "asymmetry": 0.98}, "P2": {"Vzz_1e21_V_per_m2": -2.08, "asymmetry": 0.59}, "O1": {"Vzz_1e21_V_per_m2": 7.83, "asymmetry": 0.25, "isotope": "17O", "quadrupole_coupling_size_MHz": 4.85, "highest_NQR_line_MHz": 1.44}, "O2": {"Vzz_1e21_V_per_m2": 11.1, "asymmetry": 0.7, "isotope": "17O", "quadrupole_coupling_size_MHz": 6.9, "highest_NQR_line_MHz": 1.92}, "O3": {"Vzz_1e21_V_per_m2": 7.81, "asymmetry": 0.35, "isotope": "17O", "quadrupole_coupling_size_MHz": 4.84, "highest_NQR_line_MHz": 1.42}, "O4": {"Vzz_1e21_V_per_m2": 11.2, "asymmetry": 0.75, "isotope": "17O", "quadrupole_coupling_size_MHz": 6.96, "highest_NQR_line_MHz": 1.92}, "O5": {"Vzz_1e21_V_per_m2": 10.3, "asymmetry": 0.54, "isotope": "17O", "quadrupole_coupling_size_MHz": 6.41, "highest_NQR_line_MHz": 1.83}, "O6": {"Vzz_1e21_V_per_m2": 7.83, "asymmetry": 0.46, "isotope": "17O", "quadrupole_coupling_size_MHz": 4.85, "highest_NQR_line_MHz": 1.4}, "N": {"Vzz_1e21_V_per_m2": 3.53, "asymmetry": 0.51, "Vzz_axis": "at 80° to the line to its nearest atom, an H", "isotope": "14N", "quadrupole_coupling_size_MHz": 1.74, "highest_NQR_line_MHz": 1.53}, "S1": {"Vzz_1e21_V_per_m2": -26.0, "asymmetry": 0.7, "isotope": "33S", "quadrupole_coupling_size_MHz": 43.7, "highest_NQR_line_MHz": 23.5}, "S2": {"Vzz_1e21_V_per_m2": 17.3, "asymmetry": 0.36, "isotope": "33S", "quadrupole_coupling_size_MHz": 29.1, "highest_NQR_line_MHz": 14.9}}}, "ground_state": {"method": "r²SCAN+rVV10", "program": "dft", "energy_above_hull_meV_per_atom": 165, "magnetic_order": "none"}, "notes_on_the_results": {"notes": ["By Löwdin's projections, N's p orbital along the axis of Vzz holds 1.17 electrons, and the two across it 1.38 each on average. These counts move charge from anions to cations, so they compare only between sites with like neighbours, and to about 0.03 electron. In our tests such counts followed large changes of a gradient, but not always those of about 10%.", "Where the asymmetry is near 1, Vzz's sign and axis say little."]}, "run_times": {"this_property": ["r²SCAN+rVV10 single point with electric field gradients (44 atoms, 100 k-points): 21 s on 16 vCPUs (AMD EPYC).", "r²SCAN+rVV10 single point (44 atoms, 100 k-points): 34 s on 16 vCPUs (AMD EPYC).", "Together these used 15 vCPU-minutes."]}}